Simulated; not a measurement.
{"formula": "InRuF6", "space_group": "R-3", "property": "magnetic ground state among collinear orders", "method": {"name": "r²SCAN", "program": "dft", "known_error": "On insulators without a U in our tests, it told rightly whether a magnet has a net moment or is an antiferromagnet in 124 of 135, missed measured ordered moments by 0.4 μB on average, and gave an order to 9 of 22 that really have none. Its competing phases and elements may have used one too. Put on one zero, their energies agreed within 0.13 meV per atom in nine of ten, but about one magnetic run in fifty ended in another state."}, "notes": ["The moments are spins alone, and a site's is that within a sphere whose radius is about 0.4 of its atom's shortest bond. That holds only a third to three quarters of a 4d or 5d ion's spin."], "caution": "Some of these results are doubtful; see the notes after them.", "structure": {"cell": {"a": 5.125, "c": 14.162}, "sites": [["In", "3a", 0, 0, 0], ["Ru", "3b", 0, 0, 0.5], ["F", "18f", 0.0106, 0.3561, 0.2488]], "relaxed_in": "r²SCAN", "starting_structure": "a calculated one from the Alexandria database"}, "values": {"magnetic_order": "ferromagnetic", "kind_of_order_is_decided_in_this_method": false, "net_moment_μB_per_formula_unit": 1.0, "magnetisation_T": 0.11, "site_moments_μB": {"Ru": 0.66}, "list_of_orders": [{"order": "spins opposed in none of the Ru–Ru pairs at 5.12 Å and all at 5.57 Å", "energy_meV_per_magnetic_atom": -0.3}, {"order": "spins opposed in 2/3 of the Ru–Ru pairs at 5.12 Å and 2/3 at 5.57 Å", "energy_meV_per_magnetic_atom": -0.1}, {"order": "spins opposed in 2/3 of the Ru–Ru pairs at 5.12 Å and 1/3 at 5.57 Å", "energy_meV_per_magnetic_atom": -0.1}, {"order": "parallel spins", "energy_meV_per_magnetic_atom": 0}]}, "ground_state": {"method": "r²SCAN", "program": "dft", "energy_above_hull_meV_per_atom": 28}, "notes_on_the_results": {"notes": ["By their coarse meshes of k-points, the list's energies can be several meV off.", "The lowest orders that were compared lie within 1 meV per magnetic atom of each other, so in this method the crystal would order only below about 10 K, if at all, unless other pairs of spins couple more strongly.", "The magnetic order is undecided, since the lowest states are too close to rank with confidence. One of them has opposed spins and no net moment, and the values are for another.", "No state is clearly lower than this one, of those found from five collinear starts. The list's distances and energies, per Ru, are from rougher runs with fewer k-points, on the structure relaxed from parallel spins. With the full k-points, and relaxed only where that promised a gain, the best other state lies 0.3 meV per Ru lower. That is so slight that parallel spins are shown by convention. The list leaves out the state without moments, which lies at +490.", "Without a U, the gap in r²SCAN of a compound with moments on an open d shell can be several times too narrow.", "The ground state leaves out spin–orbit coupling, which is strong on Ru, and can change or remove the moments, and with them the order and any gap."]}}